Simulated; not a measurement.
{"formula": "Rh3AuGa2", "space_group": "P4/mmm", "property": "Mössbauer parameters", "of": {"nucleus": "197Au"}, "method": {"name": "r²SCAN", "program": "dft", "known_error": "Those of linear gold(I) were 11 to 38% too small, and those of square-planar gold(III) up to 1.9 mm/s off, most of all where the measured one is near zero."}, "notes": ["Spin–orbit coupling is left out, which can move the gradients at and beside Au. In our tests it moved some heavy elements' by next to nothing, and Bi's in Bi₂Se₃ by over half."], "values": {"sites": {"Au": {"isomer_shift_mm_per_s": null, "quadrupole_splitting_mm_per_s": 0.45, "Vzz_1e21_V_per_m2": 4.28, "asymmetry": 0, "Vzz_axis": "along c"}}}, "structure": {"cell": {"a": 2.983, "c": 9.631}, "sites": [["Rh", "1a", 0, 0, 0], ["Rh", "2g", 0, 0, 0.3029], ["Au", "1d", 0.5, 0.5, 0.5], ["Ga", "2h", 0.5, 0.5, 0.1607]], "relaxed_in": "r²SCAN", "starting_structure": "a calculated one from the Alexandria database"}, "ground_state": {"method": "r²SCAN", "program": "dft", "energy_above_hull_meV_per_atom": 12, "magnetic_order": "none"}, "notes_on_the_results": {"notes": ["The parameters are for atoms at rest. Velocities are for the γ ray of 77.3 keV. The splitting has the sign of eQVzz, for the ground level's tabulated quadrupole moment Q of +547 mb (Stone, IAEA, INDC(NDS)-0833, 2021).", "At Au the isomer shift comes out as +0.60 mm/s.", "By Löwdin's projections in the DFT code, Au's d orbitals hold 9.69 electrons, and dxy + dx²−y² − (dxz + dyz)/2 − dz² is +0.03, with z along the axis of Vzz. These counts move charge from anions to cations, so they compare only between sites with like neighbours, and to about 0.03 electron. A positive imbalance makes Vzz more positive, but uneven p orbitals, which aren't counted, often outweigh it.", "The isomer shift is against a source in Pt, from the density at the nucleus by a straight line that is fitted to the measured shifts of 12 sites. It misses those by nearly a fifth of their range, so the shift isn't given as a value."]}, "run_times": {"this_property": ["r²SCAN single point with electric field gradients (6 atoms, 4,332 k-points): 85 s on 4 vCPUs (Intel Xeon).", "r²SCAN single point with electric field gradients on a coarser k-mesh as a check (6 atoms, 2,250 k-points): 25 s on 4 vCPUs (Intel Xeon).", "r²SCAN single point (6 atoms, 1,014 k-points): 14 s on 4 vCPUs (AMD EPYC).", "Together these used 8.3 vCPU-minutes."]}}